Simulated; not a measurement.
{"formula": "Ba2Pd4Sn3Sb", "space_group": "P-4m2", "property": "optical response and colour of a metal", "method": {"name": "r²SCAN", "program": "dft", "known_error": "In our tests on 21 metals, its reflectance near 633 nm missed the measured one by 4 percentage points in the median, but by 19 to 28 in copper, TiN and AuAl₂, and in an earlier test by 38 in VN."}, "notes": ["The spectrum is that of independent particles, without local fields or spin–orbit coupling. The free electrons' damping isn't calculated, but taken as 0.1 eV. The transitions between bands are smeared by 0.1 eV, and their lifetimes, which would smooth peaks and dips, are left out.", "A reflectance is a flat surface's at normal incidence, and the colour is that of its mirror reflection in daylight. They and ε are means over polarisations. The film is free-standing and has that mean ε, and the sunlight is AM1.5G. The sphere is far smaller than the wavelength, and a value for a range is a mean over photon energy.", "The lowest plasmon is taken as the first energy at which ε₁ rises through zero with an ε₂ under 2, or under 5 if that zero is sharp. The strongest peak of energy loss can lie far higher. Over 8 eV ε₁ often grazes zero, so the plasmon can be many eV wide, and another zero could have counted. Its energy hasn't been tested against measurement."], "values": {"unscreened_plasma_energy_of_free_electrons_eV": 3.81, "least_unscreened_plasma_energy_over_polarisations_eV": 2.32, "polarisation_of_plasmon_and_onset": "across c", "lowest_plasmon_eV": 11.38, "interband_onset_eV": null, "reflectance_percent": {"450 nm": 37, "550 nm": 55, "633 nm": 65, "650 nm": 65}, "permittivity_at_633_nm": {"ε1": -8.7, "ε2": 11}, "interband_ε2": {"0.5 eV": 66, "0.75 eV": 41, "1 eV": 33, "1.25 eV": 32, "1.5 eV": 22, "2 eV": 10, "3 eV": 6.8, "5 eV": 6.6}, "plasmonic_quality_−ε1/ε2_at_633_nm": 0.79, "colour_CIELAB": {"L*": 79, "a*": 2, "b*": 19, "C*": 19}, "sunlight_absorbed_by_an_opaque_piece_percent": 39, "daylight_through_a_10_nm_film_percent": 45, "width_of_hyperbolic_range_eV": 0.0, "absorption_of_a_small_sphere_in_water_um2_per_um3": {"400 to 700 nm": 30, "700 to 1350 nm": 5.0}, "mean_interband_ε2_from_800_to_2500_nm": 36}, "structure": {"cell": {"a": 4.832, "c": 10.551}, "sites": [["Ba", "2g", 0, 0.5, 0.249], ["Pd", "1a", 0, 0, 0], ["Pd", "1b", 0.5, 0.5, 0], ["Pd", "2g", 0, 0.5, 0.6258], ["Sn", "1c", 0.5, 0.5, 0.5], ["Sn", "2g", 0, 0.5, 0.8867], ["Sb", "1d", 0, 0, 0.5]], "relaxed_in": "r²SCAN", "starting_structure": "a calculated one from the Alexandria database"}, "ground_state": {"method": "r²SCAN", "program": "dft", "energy_above_hull_meV_per_atom": 18, "magnetic_order": "none"}, "notes_on_the_results": {"notes": ["The free electrons' plasma energy is 3.81 eV (4.4 across c and 2.3 along c). The plasmon is given for light polarised across c, where the crystal conducts best. That polarisation's ε₁ first rises through zero at 2.59 eV, but with an ε₂ of 7.2 that is too damped to count as a plasmon. The lowest zero that is sharp, or has little loss, is the plasmon at 11.38 eV.", "Up to 8 eV, the mean ε₂ of the transitions between bands has a local peak of 8.3 at 4.6 eV. For light polarised across c, the ε₂ of the transitions between bands is already over 1 at 0.3 eV, the lowest energy that is looked at, so no onset is given. A clear window, in which it stays under 1 just above the plasmon, is looked for only where the plasmon lies under 5 eV.", "At 633 nm, depending on the polarisation, it reflects 66% across c and 62% along c, a contrast of 4 points.", "Between 0.5 and 5 eV, a small sphere of it in water absorbs with its most prominent peak at 2.48 eV, where its cross-section for each volume is 41 μm² per μm³ and ε is −3.8 + 5.6i for the polarisation that absorbs most. By 5 eV that cross-section has risen further, to 68. The sphere's plasmon needs ε₁ near −3.5 and a small ε₂.", "From 0.3 eV, the lowest energy that is looked at, to 1.17 eV, ε₁ is negative for one polarisation and positive for another, and that is the widest of several such stretches. But to count as hyperbolic it has to be larger in size than ε₂ in both, and no such range is 0.05 eV wide. Within that stretch it comes nearest at 0.92 eV, where ε is −25 + 33i across c and 20 + 36i along c."]}, "run_times": {"this_property": ["r²SCAN single point with independent-particle optics (10 atoms, 256 k-points, 128-point k-mesh for the optics, 177 bands, k·p interpolation between the k-points): 2.1 min on 4 vCPUs (AMD EPYC)."]}}